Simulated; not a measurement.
{"formula": "PbHgTeO6", "space_group": "P-31c", "property": "Bader charges", "method": {"name": "r²SCAN, with Bader's analysis of the density", "program": "our DFT code", "known_error": "In our tests on over 100 crystals, our DFT code's and VASP's mean charges of an element differed by 0.01 e in the median, and by about 0.3 e at most, in perchlorates, where our DFT code's match a calculation with all the electrons."}, "notes": ["A Bader charge is not an oxidation state: in a salt it's usually smaller, and in an alloy it also counts how the atoms share the space.", "Our own script averages the atoms' charges, and gives any maximum of the density on a bond between two like atoms of a non-metal or metalloid to those atoms.", "The values leave out spin–orbit coupling."], "caution": "The crystal's structure or ground state is in some doubt; see the notes after the results.", "values": {"mean_charges_e": {"Pb": 2.18, "Hg": 1.25, "Te": 3.37, "O": -1.13}, "mean_basin_volumes_Å3": {"Pb": 14.1, "Hg": 18.7, "Te": 8.7, "O": 13.8}}, "structure": {"cell": {"a": 5.47, "c": 9.616}, "sites": [["Pb", "2c", "1/3", "2/3", 0.25], ["Hg", "2b", 0, 0, 0], ["Te", "2d", "2/3", "1/3", 0.25], ["O", "12i", 0.032, 0.3822, 0.6361]], "relaxed_in": "r²SCAN", "starting_structure": "a calculated one from the Alexandria database"}, "ground_state": {"method": "r²SCAN", "program": "our DFT code", "energy_above_hull_meV_per_atom": 50, "magnetic_order": "none"}, "notes_on_the_results": {"notes": ["The remaining notes are on the crystal's structure and ground state.", "In r²SCAN, a gap as narrow as this crystal's is often half the real one, or less."]}, "run_times": {"this_property": ["Our DFT code, r²SCAN single point with Bader charges (18 atoms, 196 k-points): 40 s on 4 vCPUs (Intel Xeon)."]}}